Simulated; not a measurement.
{"formula": "Cu2O(SeO3)", "space_group": "P2_1/c", "property": "dielectric response", "method": {"name": "r²SCAN finite displacements for the vibrations and the Born charges, by forces and Berry phases, and HSE06 perturbation theory for the electronic permittivity, at 0 K, in its magnetic order", "program": "dft", "known_error": "In our tests of this method on magnetic insulators in which HSE06 gave a value, most of them with a U, the electronic permittivity was typically 5% from the measured one (12 crystals, whose mean errors reached 10%), and the static one typically 7% (15, many measured at room temperature, whose mean errors reached 21%)."}, "notes": ["Perturbation theory here doesn't take r²SCAN with spin, so the electronic permittivity is HSE06's, on the same structure.", "The indices and the reflectance, at normal incidence, hold well below the gap and above the vibrations, and the polarisability is by Clausius and Mossotti's relation. A single permittivity is a mean over directions, and the single index and the reflectance follow from the mean electronic permittivity. The principal indices are listed lowest first, and the birefringence is their spread.", "Tensors have x along a and y in the plane of a and b, and a Born tensor is that of the atom at its site's listed position, with a row for each direction of the field. An element's sites are numbered in the structure's order.", "The listed frequencies are harmonic, at Γ and transverse, with each degenerate set given once. Stability away from Γ wasn't calculated.", "The remaining notes are on the crystal's structure and ground state.", "r²SCAN can choose the wrong magnetic order, or give one to a crystal that really has none."], "caution": "Some of these results are doubtful; see the notes after them.", "structure": {"cell": {"a": 6.98, "b": 5.97, "c": 10.757, "beta": 128.04}, "sites": [["Cu", "2a", 0, 0, 0], ["Cu", "2b", 0.5, 0, 0], ["Cu", "4e", 0.0063, 0.2039, 0.2582], ["Se", "4e", 0.3334, 0.5769, 0.0972], ["O", "4e", 0.0884, 0.5626, 0.8974], ["O", "4e", 0.1526, 0.0331, 0.8996], ["O", "4e", 0.2357, 0.7162, 0.6551], ["O", "4e", 0.4534, 0.2142, 0.4022]], "relaxed_in": "r²SCAN", "starting_structure": "a calculated one from the Materials Project"}, "values": {"static_permittivity": 6.68, "electronic_permittivity": 3.9, "ionic_permittivity": 2.78, "refractive_index": 1.97, "principal_refractive_indices": [1.948, 1.966, 2.007], "birefringence": 0.059, "reflectance_below_the_gap": 0.107, "electronic_polarisability_Å3_per_formula_unit": 10.3, "static_permittivity_tensor": [[7.89, 0, 0.05], [0, 6.17, 0], [0.05, 0, 5.97]], "electronic_permittivity_tensor": [[4.03, 0, 0.01], [0, 3.86, 0], [0.01, 0, 3.8]], "born_charges_e": [{"site": "Cu1", "mean": 1.58, "tensor": [[2.28, -0.45, -0.28], [-0.34, 1.41, -0.59], [-0.67, -0.23, 1.06]]}, {"site": "Cu2", "mean": 1.61, "tensor": [[2.11, 0.65, 0.38], [0.2, 1.66, -0.35], [0.65, -0.2, 1.07]]}, {"site": "Cu3", "mean": 2.0, "tensor": [[1.38, -0.01, 0.03], [0.15, 2.56, 0.13], [-0.19, -0.01, 2.05]]}, {"site": "Se", "mean": 2.74, "tensor": [[3.49, -0.23, -0.13], [0.11, 1.92, 1.08], [0.24, 0.65, 2.81]]}, {"site": "O1", "mean": -1.59, "tensor": [[-1.03, 0.01, -0.24], [-0.2, -1.23, -1.06], [-0.09, 0.18, -2.5]]}, {"site": "O2", "mean": -1.59, "tensor": [[-1.87, -0.06, -0.02], [0.01, -1.58, 0.03], [0.01, -0.07, -1.33]]}, {"site": "O3", "mean": -1.61, "tensor": [[-1.9, -1.08, 0.09], [-0.39, -1.73, 0.02], [0.33, 0.56, -1.21]]}, {"site": "O4", "mean": -1.54, "tensor": [[-2.25, 1.04, 0.22], [0.35, -1.48, -0.07], [-0.3, 0.15, -0.89]]}], "infrared_active_frequencies_cm-1": [63, 76, 98, 110, 118, 122, 137, 137, 148, 149, 165, 167, 184, 187, 195, 199, 203, 208, 235, 248, 282, 299, 302, 314, 341, 356, 362, 394, 429, 438, 464, 470, 473, 493, 511, 517, 532, 542, 546, 671, 711, 713, 721, 797, 802], "permittivity_that_each_adds": [0.0, 0.0, 0.05, 0.03, 0.06, 0.02, 0.01, 0.02, 0.01, 0.02, 0.01, 0.38, 0.12, 0.01, 0.04, 0.0, 0.11, 0.0, 0.14, 0.0, 0.1, 0.01, 0.03, 0.01, 0.07, 0.03, 0.05, 0.0, 0.0, 0.02, 0.01, 0.02, 0.01, 0.29, 0.24, 0.03, 0.25, 0.03, 0.07, 0.18, 0.0, 0.06, 0.2, 0.04, 0.01], "other_optical_frequencies_cm-1": [75, 99, 110, 113, 126, 131, 146, 155, 162, 187, 194, 233, 235, 287, 309, 311, 324, 334, 376, 382, 399, 402, 417, 438, 477, 481, 491, 500, 546, 551, 674, 676, 735, 751, 793, 797], "highest_polar_longitudinal_frequency_cm-1": 814}, "measured": ["Measured on Cu2OSeO3 (cubic P2_13, P213): highest zone-centre phonon 831 cm⁻¹ (single crystal, 20 K, IR reflectance)."], "ground_state": {"method": "r²SCAN", "program": "dft", "energy_above_hull_meV_per_atom": 0, "magnetic_order": "antiferromagnetic"}, "notes_on_the_results": {"notes": ["Of the 2.78 that the ions add to the mean permittivity, 0.38 comes from the vibration at 167 cm⁻¹ (kinetic energy 58% Cu and 40% O), 0.29 from that at 493 cm⁻¹ (82% O and 17% Cu) and 0.25 from that at 532 cm⁻¹ (87% O). The polar vibrations' mean frequency, weighted by what each adds and taken over inverse squares, is 258 cm⁻¹. That leaves out those under 118 cm⁻¹, which together add only 0.08.", "The lowest optical vibration's kinetic energy is 40% Se, 33% Cu and 27% O, and the highest one's 90% O.", "Where the gap without exact exchange is narrow or closed, as it is here, HSE06's electronic permittivity can be far off.", "The structure's symmetry forbids piezoelectricity.", "For comparison, the crystal was relaxed again and calculated wholly in PBEsol, with a U of 7 eV on Cu. Its volume there is 0.3% smaller. That gives a mean electronic permittivity of 5.05 and a static one of 8.16, with the lowest vibration at 61 cm⁻¹. That relaxation, and any run in PBEsol with phonons or Berry phases, count in this record's times, but not in its values.", "The remaining notes are on the crystal's structure and ground state.", "Without a U, the gap in r²SCAN of a compound with moments on an open d shell can be several times too narrow."]}, "run_times": {"this_property": ["r²SCAN finite-difference Γ-point phonons with their ground state (28 atoms, 72 k-points, spin-polarised): 1.9 h on 16 vCPUs (AMD EPYC).", "r²SCAN single point with Berry-phase polarisation, 43 runs (28 atoms, 210 k-points, spin-polarised): 7.5 to 17 min each on 16 vCPUs, summing to 7.6 h.", "HSE06 single point (28 atoms, 24 k-points, spin-polarised): 85 s on 16 vCPUs (AMD EPYC).", "HSE06 DFPT permittivity and Born charges with their ground state (28 atoms, 24 k-points, spin-polarised): 48 min on 32 vCPUs (AMD EPYC).", "PBEsol+U single point, 3 runs (28 atoms, spin-polarised): from 13 s (32 k-points) to 34 s (120 k-points) on 16 vCPUs (AMD EPYC), summing to 70 s.", "PBEsol+U search for the lowest filling of the orbitals (28 atoms, 8 k-points, spin-polarised, light settings): 36 s on 4 vCPUs (AMD EPYC).", "PBEsol+U relaxation (28 atoms, 32 k-points, spin-polarised, 6 steps): 45 s on 16 vCPUs (AMD EPYC).", "PBEsol+U single point with band energies, 3 runs (28 atoms, 120 k-points, spin-polarised): from 42 s (bands at 45 k-points) to 1.8 min (bands at 126 k-points) on 16 vCPUs (AMD EPYC), summing to 3.4 min.", "PBEsol+U DFPT Γ-point phonons, permittivity and Born charges with their ground state (28 atoms, 48 k-points, 192-point k-mesh for the field's response in a reduced basis, spin-polarised): 88 min on 32 vCPUs (AMD EPYC).", "Together these used 227 vCPU-hours."]}}